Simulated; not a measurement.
{"material": "amorphous Si₂₃Te₇₇", "family": "selector and phase-change alloys", "design": {"base": "Te", "second": "Si", "second_percent": 23, "third": null, "third_percent": 0, "fourth": null, "fourth_percent": 0}, "nominal_atomic_percent": {"Si": 23.0, "Te": 77.0}, "method": "One cell of this glass, which learned potentials quenched from the melt and DFT then relaxed. One cell's values scatter about the glass's. The melts were cooled under a load, which was chosen to bring six trial glasses near their measured densities. So fast a quench leaves more disorder than a real glass has, and the composition may really crystallise or unmix. VASP then calculated the cells in r²SCAN+rVV10 at one k-point, without spin. A cell counts as relaxed if no force is over 0.15 eV/Å. A learned potential proposes how the ions follow a strain or a field, and directions in which it slides are pinned. That can leave one cell's modulus a fifth too high. The moduli are Voigt's averages, an upper bound. Neighbours are counted within 0.4 Å of the sum of their covalent radii but not across four-membered rings, and their means are over the atoms. The mean bond length averages each kind of bond's median. The formation energy is from the elements' crystals and molecules, whose runs had their own cutoff and k-meshes, with no correction. The electrons' responses are plain r²SCAN's. The spectrum is of independent electrons on a finer mesh, with the empty bands raised by HSE06's shift. Tauc's line is fitted where α is 100,000 to 400,000 per cm. The index is at 1550 nm, from that spectrum alone. The index leaves out the defects' absorption, below the Tauc gap or under 0.25 eV in r²SCAN. A nearly gapless cell's index can be a fifth from the others'.", "check_against_measurements": {"summary": "Against measurements on chalcogenide films and glasses, this method's mean error, and its root-mean-square error in a change, were: density 3% low and 4% (32 cases, and 1 with no value); Young's modulus 14% low and 20% (32 cases); index 7% high and 11% (18 cases); dielectric constant κ 4% high and 24% (8 cases, and 2 with no value); Tauc gap 22% low and 29% (27 cases). Over amorphous materials of all sorts, they were 1% high and 2% for 50 bond lengths, and 1% high and 13% for 53 coordination numbers. Between like materials the Tauc gap did no better than predicting no change. There were too few cases to judge dielectric constant κ. No formation energy or thermal conductivity was compared.", "properties": {"density": {"bar": "met", "least_change_taken_as_resolved": "10%"}, "Young's modulus": {"bar": "missed, with an error in a change of 20%, against a bar of 13% and 44% for predicting no change", "least_change_taken_as_resolved": "22%"}, "refractive index": {"bar": "missed, with an error in a change of 11%, against a bar of 3.5% and 22% for predicting no change", "least_change_taken_as_resolved": "13%"}, "mean bond length": {"bar": "missed, with an error in a change of 2.7% among films, against a bar of 2% and 22% for predicting no change", "least_change_taken_as_resolved": "4%"}, "mean coordination number": {"bar": "missed, with an error in a change of 13% (15% among films), against a bar of 10% and 69% for predicting no change", "least_change_taken_as_resolved": "17%"}}, "failed": {"Tauc gap, between like materials": "an error in a change of 29%, against a bar of 9% and 24% for predicting no change"}}, "atoms_in_the_cell": {"Si": 23, "Te": 77}, "density_g_per_cm3": 4.768, "youngs_modulus_gpa": 16.998, "mean_coordination": 2.52, "mean_bond_length_angstrom": 2.614, "formation_energy_ev_per_atom": 0.048, "static_dielectric_constant": 23.388, "refractive_index": 3.498, "tauc_gap_ev": 0.923, "bulk_modulus_gpa": 14.072, "shear_modulus_gpa": 6.544, "electronic_dielectric_constant": 14.346, "hse06_gap_between_levels_at_gamma_ev": 0.522, "failures": [], "structure_from_the_learned_potential": {"cubic_cell_side_angstrom": 15.316, "positions_angstrom": {"Si": [[13.681, 15.14, 13.361], [6.375, 3.803, 9.015], [3.76, 11.66, 10.695], [14.32, 2.017, 6.112], [14.309, 5.116, 6.643], [2.783, 5.636, 1.953], [4.457, 5.58, 0.303], [6.682, 3.449, 6.726], [7.88, 11.212, 4.626], [4.679, 2.444, 1.701], [13.618, 9.221, 0.397], [11.444, 13.852, 9.372], [6.64, 12.369, 12.564], [9.013, 5.354, 5.772], [2.744, 9.331, 7.776], [6.521, 14.596, 1.205], [8.733, 4.278, 11.156], [14.507, 11.771, 14.464], [6.094, 11.162, 7.253], [11.624, 7.117, 4.879], [12.987, 13.644, 6.244], [11.47, 6.49, 11.873], [13.814, 10.365, 4.188]], "Te": [[4.149, 15.297, 1.65], [13.711, 1.147, 3.835], [4.001, 9.247, 1.923], [5.209, 8.883, 7.871], [0.656, 5.905, 0.616], [0.016, 9.456, 13.874], [8.499, 4.805, 13.61], [8.122, 15.099, 3.132], [11.418, 9.582, 4.294], [6.84, 8.435, 15.155], [10.198, 0.065, 0.08], [14.923, 9.886, 6.377], [3.857, 7.371, 13.988], [9.301, 7.342, 12.842], [10.759, 12.702, 11.625], [8.554, 10.784, 7.056], [10.104, 10.068, 10.548], [1.742, 10.459, 9.823], [8.268, 11.836, 14.37], [7.816, 8.817, 3.805], [6.849, 2.826, 2.872], [0.387, 3.982, 10.197], [12.179, 7.136, 0.384], [12.354, 3.425, 0.941], [3.115, 13.915, 6.919], [2.201, 10.615, 5.647], [13.562, 12.872, 3.911], [12.494, 11.962, 8.034], [9.435, 14.724, 8.112], [6.543, 5.791, 5.756], [0.254, 1.467, 13.43], [4.409, 3.275, 14.641], [5.251, 14.503, 12.722], [7.502, 2.15, 10.576], [11.21, 4.333, 10.576], [7.52, 5.955, 9.689], [14.714, 6.796, 8.517], [13.956, 6.289, 4.448], [15.076, 3.43, 1.586], [2.927, 11.738, 2.202], [11.131, 0.017, 5.951], [0.574, 13.129, 0.777], [7.529, 0.591, 14.552], [6.696, 6.065, 1.369], [8.02, 12.741, 10.448], [5.553, 12.175, 5.006], [6.055, 12.131, 0.808], [13.097, 0.312, 9.852], [14.335, 12.967, 12.224], [9.136, 2.957, 6.488], [5.29, 10.287, 12.132], [0.963, 3.584, 6.241], [15.165, 9.275, 2.4], [13.237, 5.77, 13.549], [3.838, 1.064, 8.092], [9.959, 5.758, 3.424], [11.275, 0.486, 12.749], [2.086, 6.883, 7.742], [1.492, 5.499, 12.185], [9.086, 9.06, 1.393], [5.211, 1.74, 5.659], [2.787, 3.405, 3.124], [4.208, 5.69, 11.497], [13.569, 14.969, 0.537], [10.554, 6.81, 7.159], [2.703, 13.424, 12.114], [1.421, 14.929, 4.973], [3.003, 7.391, 3.779], [12.234, 11.311, 0.194], [12.592, 3.389, 7.299], [1.401, 1.468, 10.929], [9.42, 12.575, 3.201], [11.527, 3.093, 3.527], [5.328, 12.896, 9.009], [14.963, 15.108, 7.268], [12.411, 8.506, 10.653], [3.914, 4.079, 9.063]]}}, "structure_relaxed_by_dft": {"cubic_cell_side_angstrom": 15.392, "positions_angstrom": {"Si": [[13.704, 15.331, 13.378], [6.658, 3.905, 9.182], [3.761, 11.451, 10.877], [14.376, 2.084, 6.05], [14.376, 5.205, 6.607], [2.737, 5.278, 2.111], [4.409, 5.333, 0.455], [6.759, 3.523, 6.865], [7.879, 11.321, 4.725], [4.615, 2.203, 1.618], [13.7, 9.37, 0.5], [11.34, 14.144, 9.256], [6.719, 12.315, 12.621], [9.114, 5.413, 5.792], [2.637, 9.225, 7.916], [6.644, 14.448, 1.177], [9.138, 4.625, 11.136], [14.43, 11.914, 14.405], [6.009, 11.251, 7.307], [11.722, 7.184, 4.784], [13.032, 13.786, 6.244], [11.692, 7.031, 11.922], [13.846, 10.404, 4.249]], "Te": [[4.233, 15.11, 1.599], [13.654, 1.066, 3.851], [4.31, 8.763, 2.127], [5.122, 8.927, 7.71], [0.617, 5.791, 0.806], [15.354, 9.587, 13.985], [8.87, 5.172, 13.573], [8.121, 15.072, 3.17], [11.47, 9.595, 4.025], [6.704, 8.298, 15.25], [10.184, 1.064, 15.288], [14.674, 9.822, 6.534], [3.689, 7.278, 14.429], [9.436, 7.779, 12.813], [10.625, 13.113, 11.612], [8.457, 10.686, 7.134], [10.283, 10.448, 10.619], [1.757, 10.145, 10.12], [8.427, 11.786, 14.374], [7.579, 8.95, 3.822], [6.696, 2.858, 2.811], [0.607, 3.711, 10.137], [12.261, 7.295, 0.529], [12.265, 3.433, 0.804], [3.104, 14.029, 7.027], [1.884, 10.589, 5.929], [13.741, 12.908, 3.973], [12.512, 12.177, 8.101], [9.34, 14.73, 7.838], [6.641, 5.847, 5.837], [0.358, 1.4, 13.381], [4.36, 3.125, 14.66], [5.188, 14.368, 12.871], [8.128, 2.379, 10.615], [11.592, 4.929, 10.487], [7.762, 6.151, 9.644], [14.83, 6.632, 8.672], [14.085, 6.406, 4.409], [15.014, 3.228, 1.258], [3.382, 11.245, 2.407], [11.223, 0.118, 5.851], [0.374, 13.418, 0.543], [7.502, 0.344, 14.533], [6.698, 5.833, 1.414], [7.974, 12.95, 10.468], [5.718, 12.602, 5.18], [6.265, 11.948, 0.787], [12.95, 0.56, 9.787], [14.128, 13.112, 12.176], [9.198, 3.01, 6.495], [5.482, 10.15, 12.174], [0.948, 3.669, 6.126], [15.35, 9.558, 2.418], [13.228, 6.052, 13.679], [3.98, 1.037, 8.284], [10.04, 5.79, 3.409], [11.458, 0.973, 12.68], [2.109, 6.753, 7.945], [1.513, 5.196, 12.244], [8.943, 8.989, 1.439], [5.169, 1.911, 5.807], [2.586, 2.917, 2.992], [4.225, 5.86, 11.744], [13.448, 14.96, 0.482], [10.693, 6.942, 7.078], [2.691, 13.154, 12.366], [1.432, 15.086, 5.074], [2.936, 6.998, 3.961], [12.219, 11.37, 0.146], [12.629, 3.473, 7.191], [1.493, 1.146, 10.871], [9.508, 12.656, 3.354], [11.646, 3.193, 3.507], [5.112, 12.827, 9.144], [14.999, 15.279, 7.286], [12.661, 9.001, 10.644], [4.21, 3.96, 9.54]]}}, "run_times": ["melt and quench on a learned NEP in LAMMPS, and an anneal on PET-MAD-S 1.6, 6 runs (100 atoms): 969 to 1,276 s each on 4 vCPUs (AMD EPYC).", "r²SCAN+rVV10 relaxation in VASP, 6 runs (100 atoms): 548 to 1,956 s each on 16 vCPUs (AMD EPYC, Intel Xeon).", "r²SCAN response to a field in VASP, 3 runs (100 atoms): 1,210 to 14,522 s each on 16 vCPUs (AMD EPYC, Intel Xeon).", "r²SCAN+rVV10 force constants in VASP, 3 runs (100 atoms): 489 to 636 s each on 16 vCPUs (AMD EPYC, Intel Xeon).", "r²SCAN+rVV10 elastic constants in VASP, 6 runs (100 atoms): 700 to 1,552 s each on 16 vCPUs (AMD EPYC, Intel Xeon).", "HSE06 levels in VASP, 4 runs (100 atoms): 135 to 230 s each on 16 vCPUs (AMD EPYC, Intel Xeon).", "r²SCAN optical spectrum in VASP, 4 runs (100 atoms): 522 to 887 s each on 16 vCPUs (AMD EPYC).", "r²SCAN response to a field in VASP, with no result: 117 s on 16 vCPUs (AMD EPYC)."]}